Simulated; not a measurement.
{"title": "Al dissolved in IrSi", "series": ["Al in silicides, between the sites", "Al in silicides, on a metal's site", "Al in silicides, on a non-metal's site", "Guests in IrSi, between the sites", "Guests in IrSi, on the Ir site", "Guests in IrSi, on the Si site"], "method": "Plane-wave PAW DFT in our DFT code, in a neutral periodic cell of the ideal crystal, of fixed size, at 0 K, with no zero-point energy or spin–orbit coupling. The learned potential PET-OMat-S 1.0 proposed starting structures, and gives none of the values. r²SCAN relaxed them with quicker settings: a 2×2×2 k-mesh, a smearing of 0.2 eV, coarser grids, larger cores for a host's late metals, and plane waves that fade out around 390 eV. r²SCAN's energies are single points at those structures, on a 6×6×5 mesh (interpolated from a coarser one) with that cutoff at 570 eV and a search for lower electronic and magnetic states, and are extrapolated from a smearing of 0.1 eV to none. PBEsol, RPBE and optB86b-vdW gave single points on the coarse mesh, with spin only where r²SCAN has moments and with those structures stretched to each one's own lattice, and take r²SCAN's correction for the mesh.", "definitions": "A solution energy is that of putting one guest atom in the crystal, and is positive where that costs energy. The guest comes from face-centred cubic Al. A removed host atom goes to a reservoir at either of two limits. Each is where the host meets that pure element (face-centred cubic Ir; diamond-cubic Si) or, if that comes first, where the other element's vacancies cost nothing. Each method has its own limits, which are named as in r²SCAN. These are outer bounds, which ignore antisites, the host's other compounds and any that the guest would form. A relaxation volume is by how much the defect would swell the crystal at a fixed shape (which the bulk modulus also assumes), from the cell's pressure. The strain energy is roughly what that swelling would take off the solution energy, and hasn't been taken off. A route's highest saddle includes the making of any vacancy, and so is its activation energy in equilibrium, along its easiest direction. Routes and sites that aren't listed aren't compared, and may be lower.", "known_errors": "These solution energies haven't been checked against measurements. Interstitials' barriers in compounds haven't been checked against measurements. In compounds, activation energies were on average 51% off the measured ones, and 9 of 10 were too high. That misses our mark for the values. In tests, a final mesh 1.6 times as dense moved 9 solution energies by 0.03 eV on average (0.9% of their size, and 0.06 eV at most). Cells of twice the size moved 15 solution energies by 0.05 eV on average (1.4% of their size, and 0.19 eV at most). VASP in our DFT code's place moved 9 solution energies by 0.01 eV on average (0.3% of their size, and 0.03 eV at most).", "host": {"name": "IrSi", "structure": "MnP type", "space_group": "Pnma (62)", "r²SCAN lattice constants, Å": [5.54, 3.259, 6.265], "r²SCAN bulk modulus, GPa": 242, "supercell": "96 sites, at least 11.61 Å from their images", "formation energy, eV per atom": {"r²SCAN": -0.73, "PBEsol": -0.73, "RPBE": -0.66, "optB86b-vdW": -0.65}, "r²SCAN mean Bader charges, e": {"Ir": -1.32, "Si": 1.32}, "r²SCAN chemical potentials, in eV from the pure elements'": {"Ir-rich": {"Ir": 0.0, "Si": -1.46}, "Si-rich": {"Ir": -1.46, "Si": 0.0}}}, "sites": {"on the Ir site": {"solution energy, eV": {"against pure Ir": {"r²SCAN": 0.43, "PBEsol": 0.55, "RPBE": 0.34, "optB86b-vdW": 0.27}, "Ir-rich": {"r²SCAN": 0.43, "PBEsol": 0.55, "RPBE": 0.34, "optB86b-vdW": 0.27}, "Si-rich": {"r²SCAN": -1.04, "PBEsol": -0.9, "RPBE": -0.99, "optB86b-vdW": -1.03}}, "agreement": "r²SCAN, PBEsol, RPBE and optB86b-vdW put its value against pure Ir from 0.27 to 0.55 eV, a spread of 65% of r²SCAN's value.", "in r²SCAN": {"guest's nearest atoms' distances, Å": {"Si": [2.5, 2.58, 2.59, 2.7, 2.7, 2.92], "Ir": [2.63, 2.7, 2.71, 2.72]}, "guest's Bader charge, e": 2.18, "guest's Bader volume, Å³": 5.1, "guest's moment, μB": 0.0, "relaxation volume, Å³": 3.8, "those distances in the perfect crystal, Å": {"Si": [2.4, 2.4, 2.44, 2.46, 2.56, 2.56], "Ir": [2.83, 2.83, 3.04, 3.04]}, "guest's distance from the site, Å": 0.27, "largest move of a host atom, Å": 0.24, "strain energy of the fixed cell, eV": 0.01, "atoms around the guest (x y z from it, Å)": "Si -1.95 0.00 -1.57; Si 1.80 -1.74 -0.65; Si 1.80 1.74 -0.65; Ir 2.51 0.00 0.78; Si -1.10 -1.73 1.75; Si -1.11 1.74 1.75; Ir -0.04 -1.52 -2.24; Ir -0.04 1.52 -2.24; Ir -2.59 -0.01 0.83; Si 1.10 0.00 2.71; Ir -0.03 -3.24 0.26; Ir -0.03 3.24 0.26"}}, "on the Si site": {"solution energy, eV": {"against pure Si": {"r²SCAN": 0.2, "PBEsol": 0.35, "RPBE": 0.2, "optB86b-vdW": 0.17}, "Ir-rich": {"r²SCAN": -1.27, "PBEsol": -1.11, "RPBE": -1.13, "optB86b-vdW": -1.12}, "Si-rich": {"r²SCAN": 0.2, "PBEsol": 0.35, "RPBE": 0.2, "optB86b-vdW": 0.17}}, "agreement": "r²SCAN, PBEsol, RPBE and optB86b-vdW put its value against pure Si from 0.17 to 0.35 eV, a spread of 90% of r²SCAN's value.", "in r²SCAN": {"guest's nearest atoms' distances, Å": {"Ir": [2.5, 2.5, 2.53, 2.57, 2.61, 2.61], "Si": [2.71, 2.71]}, "guest's Bader charge, e": 2.19, "guest's Bader volume, Å³": 4.8, "guest's moment, μB": 0.0, "relaxation volume, Å³": 1.7, "those distances in the perfect crystal, Å": {"Ir": [2.4, 2.4, 2.44, 2.46, 2.56, 2.56], "Si": [2.71, 2.71]}, "guest's distance from the site, Å": 0.08, "largest move of a host atom, Å": 0.15, "strain energy of the fixed cell, eV": 0.0, "atoms around the guest (x y z from it, Å)": "Ir -1.06 1.76 1.43; Ir -1.06 -1.76 1.43; Ir 1.79 -0.01 -1.78; Ir -1.02 0.00 -2.36; Ir 1.75 1.75 0.82; Ir 1.75 -1.75 0.82; Si -2.01 1.61 -0.85; Si -2.01 -1.61 -0.85; Si 0.00 3.25 -0.11; Si 0.00 -3.25 -0.11; Si 2.71 0.00 2.20"}}, "added, as an interstitial": {"solution energy, eV": {"r²SCAN": 1.18, "PBEsol": 1.49, "RPBE": 1.17, "optB86b-vdW": 1.16}, "agreement": "r²SCAN, PBEsol, RPBE and optB86b-vdW put it from 1.16 to 1.49 eV, a spread of 28% of r²SCAN's value.", "in r²SCAN": {"form": "The guest lies off the sites, 1.94 Å from the nearest.", "guest's nearest atoms' distances, Å": {"Si": [2.32, 2.32, 2.37, 2.45], "Ir": [2.45, 2.45, 2.47, 2.47, 2.51, 2.61]}, "guest's Bader charge, e": 2.36, "guest's Bader volume, Å³": 3.3, "guest's moment, μB": 0.0, "relaxation volume, Å³": 16.0, "atoms around the guest (x y z from it, Å)": "Si 0.28 -1.95 -1.23; Si 0.28 1.95 -1.23; Si -0.71 0.00 2.26; Ir -1.53 -1.78 0.68; Ir -1.53 1.78 0.68; Si 2.45 0.00 -0.10; Ir 1.25 1.79 1.15; Ir 1.25 -1.79 1.15; Ir -1.62 0.00 -1.92; Ir 1.14 0.00 -2.35; Si -3.33 0.00 -0.21", "strain energy of the fixed cell, eV": 0.14}}}, "compared": {"Ir-rich": {"lowest of these sites": {"r²SCAN": "Si site", "PBEsol": "Si site", "RPBE": "Si site", "optB86b-vdW": "Si site"}, "each route's highest saddle over the guest on its lowest site, eV": {"as an interstitial": {"r²SCAN": 3.05, "PBEsol": 2.98, "RPBE": 2.78, "optB86b-vdW": 2.82}, "by Si vacancies": {"PBEsol": 3.24, "RPBE": 2.86, "optB86b-vdW": 3.19}}, "lowest of these routes": {"r²SCAN": "as an interstitial", "PBEsol": "as an interstitial", "RPBE": "as an interstitial", "optB86b-vdW": "as an interstitial"}}, "Si-rich": {"lowest of these sites": {"r²SCAN": "Ir site", "PBEsol": "Ir site", "RPBE": "Ir site", "optB86b-vdW": "Ir site"}, "each route's highest saddle over the guest on its lowest site, eV": {"as an interstitial": {"r²SCAN": 2.82, "PBEsol": 2.77, "RPBE": 2.64, "optB86b-vdW": 2.73}, "by Si vacancies": {"r²SCAN": 5.79, "PBEsol": 5.95, "RPBE": 5.38, "optB86b-vdW": 5.68}}, "lowest of these routes": {"r²SCAN": "as an interstitial", "PBEsol": "as an interstitial", "RPBE": "as an interstitial", "optB86b-vdW": "as an interstitial"}}}, "run_times": ["r²SCAN relaxation of the perfect supercell, in our DFT code (96 atoms): 40 s on 16 vCPUs (AMD EPYC).", "r²SCAN single points at the full cutoff, on the fine mesh with a search for lower electronic states, and on the coarse mesh, in our DFT code, 9 runs (96 to 97 atoms): 28 to 39 s each on one H100.", "single points in PBEsol, RPBE, optB86b-vdW, in our DFT code, 4 runs (96 to 97 atoms): 9 to 39 s each on one H100.", "relaxations of a reference crystal or molecule in each functional, in our DFT code, 8 runs (1 to 8 atoms): 6 to 105 s each on 8 vCPUs (AMD EPYC).", "a search for single sites' forms with the learned potential PET-OMat-S 1.0, which only proposes structures, 2 runs (96 atoms): 76 to 84 s each on 4 vCPUs (Intel Xeon).", "r²SCAN relaxations of one site, in our DFT code, 2 runs (96 atoms): 50 to 53 s each on 8 vCPUs (AMD EPYC 9755).", "a search for forms and paths with the learned potential PET-OMat-S 1.0, which only proposes structures (97 atoms): 664 s on 8 vCPUs (AMD EPYC).", "a stretch of the search for the lowest path, which is many r²SCAN relaxations and elastic bands, in our DFT code (97 atoms): 159 s on one H100."]}